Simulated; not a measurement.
{"formula": "Cs2Ce2HfSe6", "space_group": "C2/m", "property": "effective masses", "method": {"name": "r²SCAN+rVV10 without spin–orbit coupling or phonons, as the bare bands' conductivity masses, averaged over each edge's carriers at 300 K", "program": "The DFT code and BoltzTraP2 26.3.1", "known_error": "We have no test on magnets or on bands as narrow as its holes', whose masses depend strongly on the functional, and whose real carriers often hop as small polarons."}, "notes": ["A carrier's mass is the harmonic mean over directions.", "The distance to the next band is the least at one k-point, among the states within 0.1 eV of the edge.", "The moments are held in their order, which a real crystal may have lost at 300 K. Another order, even of nearly the same energy, can halve or double a heavy mass.", "Values are capped at 50 mₑ. A heavier mass is only rough, and the interpolation's noise can make it far too light.", "Coordinates of k are in the reciprocal axes of the conventional cell.", "The remaining notes are on the crystal's structure and ground state.", "r²SCAN leaves the 4f electron of trivalent Ce at the Fermi level, which can make an insulator a metal. A partly filled 4f shell has several states in r²SCAN, and a calculation can end in one that is up to 0.1 eV per atom above the lowest.", "Beside the open 4f shell of trivalent Ce, Eu or Yb, the gap in r²SCAN+rVV10 usually opens at the 4f levels, and was 4 to 8 times too narrow in our tests on five oxides.", "r²SCAN+rVV10 can choose the wrong magnetic order, or give one to a crystal that really has none."], "caution": "Some of these results are doubtful; see the notes after them.", "values": {"electron_mass_mₑ": 1.1, "electron_masses_by_direction_mₑ": {"along b": 0.72, "at 10° from [101]": 1.1, "along [10−1]": 2.6}, "electron_density_of_states_mass_mₑ": 1.1, "effective_density_of_conduction_states_at_300_K_per_cm3": 2.9e+19, "conduction_bottom_at": "zone-boundary point k = (0, 1, 0)", "distance_to_the_next_conduction_band_of_its_spin_eV": 0.15, "hole_mass_mₑ": "over 50", "hole_masses_by_direction_mₑ": {"at 3° from [101]": "over 50", "across that direction": "over 50"}, "hole_density_of_states_mass_mₑ": 32, "effective_density_of_valence_states_at_300_K_per_cm3": 4.6e+21, "valence_top_at": "zone-boundary point k = (0, 1, 0)", "distance_to_the_next_valence_band_of_its_spin_eV": 1.45}, "structure": {"cell": {"a": 7.307, "b": 12.523, "c": 8.801, "beta": 106.82}, "sites": [["Cs", "4g", 0, 0.1732, 0], ["Ce", "4h", 0, 0.3334, 0.5], ["Hf", "2c", 0, 0, 0.5], ["Se", "4i", 0.2395, 0, 0.3167], ["Se", "8j", 0.2181, 0.1524, 0.6847]], "relaxed_in": "r²SCAN+rVV10", "starting_structure": "a calculated one from the Alexandria database"}, "ground_state": {"method": "r²SCAN+rVV10", "program": "dft", "energy_above_hull_meV_per_atom": 23, "magnetic_order": "antiferromagnetic", "kind_of_order_is_decided_in_this_method": false}, "notes_on_the_results": {"notes": ["Holes, whose edge lies at the zone-boundary point k = (0, 1, 0): 3300 mₑ at 3° from [101] and 2400 across that direction, with a harmonic mean of 2600. Their density-of-states mass, with all bands and valleys, is 32.1 mₑ. At the edge's own wavevector, the next band of its spin lies 1.61 eV lower. Among the states within 0.1 eV of the edge, that vertical distance falls to about 1.45 eV.", "HSE06 puts the valence top at Γ, so the holes' masses may differ from these.", "The gap of these bands, 0.76 eV, is well under HSE06's, 2.65, so their edges may be other states than the real ones, or have other shapes.", "The conduction band may be cerium's 4f, which r²SCAN misplaces.", "The remaining notes are on the crystal's structure and ground state.", "The magnetic order is undecided, since the lowest states are too close to rank with confidence.", "The gap depends on the order: in r²SCAN+rVV10 and on the same k-points, another state, with a net moment of 2.0 μB per formula unit, has a gap that is 0.10 eV narrower."]}, "run_times": {"this_property": ["r²SCAN+rVV10 single point with band energies, 5 runs (11 atoms, 100 k-points, spin-polarised): from 2.6 min (bands at 55 k-points) to 5.9 min (bands at 320 k-points) on 16 vCPUs (Intel Xeon), summing to 21 min.", "BoltzTraP2, band interpolation and Boltzmann transport (11 atoms, 12 bands, 291 irreducible k-points): 9 s on 4 vCPUs (AMD EPYC).", "Together these used 5.5 vCPU-hours."]}}